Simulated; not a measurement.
{"material": "amorphous Fe₅₆P₁₈Si₁₆Ta₁₀", "nominal_atomic_percent": {"Fe": 56.0, "P": 18.0, "Si": 16.0, "Ta": 10.0}, "how_its_cells_were_made": "The learned potential PET-OMat-S 1.0 cooled 4 melts of about 100 atoms (starting temperature 1900 to 2100 K) at 21 to 23 K/ps, with its pressure corrected to DFT's, to 45% of their starting temperature, and then to 300 K in a few ps. VASP, in r²SCAN at one k-point, with collinear spin from a ferromagnetic start, then relaxed each glass's atoms and volume at 0 K. So fast a quench leaves more disorder than a real glass has, and the composition may really crystallise or unmix.", "cell": "Number 4 of 4. One cell's values scatter about the glass's.", "atoms_in_the_cell": {"Fe": 56, "P": 18, "Si": 16, "Ta": 10}, "structure": {"method": "A learned potential's quench, relaxed in r²SCAN by VASP.", "cubic_cell_side_angstrom": 10.759, "positions_angstrom": {"Fe": [[7.67, 10.56, 6.18], [0.45, 3.13, 0.16], [4.88, 2.54, 8.41], [5.72, 9.98, 0.36], [2.96, 0.47, 5.79], [9.54, 10.09, 2.55], [4.32, 4.98, 4.57], [3.4, 7.04, 5.93], [0.85, 9.39, 3.69], [0.28, 4.82, 4.21], [1.0, 4.21, 7.15], [6.58, 5.31, 3.64], [2.72, 2.2, 1.38], [6.09, 5.86, 10.44], [1.78, 1.01, 10.17], [6.26, 7.96, 1.93], [6.89, 2.36, 6.69], [0.56, 0.88, 1.92], [9.5, 0.76, 7.71], [4.69, 7.51, 3.77], [0.58, 8.57, 1.45], [6.28, 4.67, 6.91], [6.95, 3.77, 9.28], [5.18, 3.34, 2.6], [2.42, 9.11, 7.02], [5.26, 9.57, 8.84], [2.96, 0.11, 3.2], [3.47, 0.41, 8.33], [4.85, 1.07, 1.85], [0.99, 10.73, 8.18], [0.45, 7.08, 10.13], [2.19, 3.19, 5.13], [10.23, 10.76, 10.62], [4.66, 3.58, 0.17], [2.62, 3.28, 9.39], [3.37, 6.02, 9.84], [2.08, 6.86, 3.38], [5.94, 6.96, 7.94], [3.39, 8.59, 2.0], [6.97, 10.72, 2.3], [0.42, 1.88, 6.28], [9.8, 2.2, 3.66], [7.92, 10.45, 9.27], [8.38, 4.1, 5.06], [1.95, 6.52, 7.93], [7.91, 6.02, 1.7], [4.47, 2.8, 5.91], [10.12, 7.2, 3.21], [2.67, 4.31, 3.0], [3.45, 4.68, 7.18], [9.44, 9.14, 7.36], [10.04, 6.39, 8.1], [6.98, 9.16, 4.21], [0.31, 5.52, 1.61], [7.46, 2.54, 2.85], [9.28, 2.27, 9.86]], "P": [[6.31, 3.34, 4.72], [7.83, 5.81, 8.49], [9.89, 5.42, 6.03], [0.42, 2.26, 8.64], [6.71, 4.23, 1.07], [8.12, 9.95, 0.64], [5.05, 9.69, 3.02], [7.48, 1.71, 8.64], [8.21, 0.51, 4.02], [0.57, 8.42, 8.31], [2.13, 10.34, 1.19], [3.86, 7.78, 8.14], [2.15, 5.38, 5.28], [7.24, 8.86, 7.79], [3.55, 2.16, 3.71], [9.56, 7.27, 0.83], [7.81, 7.19, 3.56], [4.93, 4.75, 8.89]], "Si": [[2.9, 8.93, 4.65], [0.76, 4.94, 9.39], [0.45, 10.21, 6.02], [0.99, 0.99, 4.19], [2.59, 2.32, 7.29], [5.28, 0.7, 6.96], [9.34, 2.06, 1.37], [9.18, 4.44, 2.85], [0.72, 3.24, 2.46], [8.93, 1.92, 5.74], [2.21, 6.89, 0.95], [5.67, 6.55, 5.6], [4.85, 7.82, 10.68], [2.4, 4.46, 0.67], [4.23, 1.2, 10.35], [9.4, 9.08, 4.82]], "Ta": [[5.65, 0.9, 4.44], [9.09, 4.9, 10.47], [9.15, 3.68, 7.71], [2.5, 8.93, 9.94], [6.87, 1.76, 0.34], [5.16, 9.06, 6.18], [4.53, 5.83, 1.81], [0.59, 7.47, 5.74], [7.57, 7.87, 10.13], [8.11, 7.15, 6.04]]}}, "density": {"method": "The volume that VASP's r²SCAN gave after the learned potential's quench.", "known_error": "Against 31 measured amorphous metals it was 3% high on average, and its root-mean-square error in a change was 9%.", "g_per_cm3": 7.92}}